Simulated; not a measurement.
{"formula": "Hg3(SO4)2(OH)2·H2O", "space_group": "C2/c", "property": "electric field gradients and quadrupole couplings", "method": {"name": "r²SCAN+rVV10", "program": "dft", "known_error": "These runs use's own PAW data, which differ from the ground state's."}, "notes": ["The gradients are for atoms at rest. Vzz is the tensor's principal value of largest size. A coupling is the size of eQVzz/h, for the isotope's tabulated quadrupole moment Q (Stone, IAEA, INDC(NDS)-0833, 2021). A site's number counts its element's sites in the structure's order.", "Spin–orbit coupling is left out, which can move the gradients at and beside Hg. In our tests it moved some heavy elements' by next to nothing, and Bi's in Bi₂Se₃ by over half.", "Our tests had no ²H. Where water or a CH₃, NH₃ or NH₄ group turns, a measured coupling is an average, and can be far smaller.", "The remaining notes are on the crystal's structure and ground state.", "The gap in r²SCAN+rVV10 is typically 20 to 30% too narrow, by our tests."], "caution": "Some of these results are doubtful; see the notes after them.", "values": {"sites": {"Hg1": {"Vzz_1e21_V_per_m2": -34.2, "asymmetry": 0.27, "Vzz_axis": "towards a neighbouring O", "isotope": "201Hg", "quadrupole_coupling_size_MHz": 320, "highest_NQR_line_MHz": 162}, "Hg2": {"Vzz_1e21_V_per_m2": -45.0, "asymmetry": 0.28, "Vzz_axis": "towards a neighbouring O", "isotope": "201Hg", "quadrupole_coupling_size_MHz": 421, "highest_NQR_line_MHz": 213}, "H1": {"Vzz_1e21_V_per_m2": 3.12, "asymmetry": 0.09, "isotope": "2H", "quadrupole_coupling_size_MHz": 0.216, "highest_NQR_line_MHz": 0.167}, "H2": {"Vzz_1e21_V_per_m2": 3.24, "asymmetry": 0.07, "isotope": "2H", "quadrupole_coupling_size_MHz": 0.224, "highest_NQR_line_MHz": 0.172}, "S": {"Vzz_1e21_V_per_m2": 3.36, "asymmetry": 0.13, "isotope": "33S", "quadrupole_coupling_size_MHz": 5.64, "highest_NQR_line_MHz": 2.83}, "O1": {"Vzz_1e21_V_per_m2": 10.3, "asymmetry": 0.91, "isotope": "17O", "quadrupole_coupling_size_MHz": 6.4, "highest_NQR_line_MHz": 1.72}, "O2": {"Vzz_1e21_V_per_m2": 13.3, "asymmetry": 0.11, "isotope": "17O", "quadrupole_coupling_size_MHz": 8.22, "highest_NQR_line_MHz": 2.46}, "O3": {"Vzz_1e21_V_per_m2": 13.0, "asymmetry": 0.16, "isotope": "17O", "quadrupole_coupling_size_MHz": 8.07, "highest_NQR_line_MHz": 2.41}, "O4": {"Vzz_1e21_V_per_m2": 12.8, "asymmetry": 0.25, "isotope": "17O", "quadrupole_coupling_size_MHz": 7.94, "highest_NQR_line_MHz": 2.35}, "O5": {"Vzz_1e21_V_per_m2": 14.2, "asymmetry": 0.7, "isotope": "17O", "quadrupole_coupling_size_MHz": 8.79, "highest_NQR_line_MHz": 2.44}, "O6": {"Vzz_1e21_V_per_m2": -9.23, "asymmetry": 0.41, "isotope": "17O", "quadrupole_coupling_size_MHz": 5.72, "highest_NQR_line_MHz": 1.66}}}, "structure": {"cell": {"a": 7.032, "b": 8.95, "c": 14.352, "beta": 98.94}, "sites": [["Hg", "4c", 0.25, 0.25, 0], ["Hg", "8f", 0.2525, 0.0654, 0.3509], ["H", "8f", 0.0929, 0.263, 0.7885], ["H", "8f", 0.0928, 0.3088, 0.1507], ["S", "8f", 0.221, 0.0893, 0.6045], ["O", "4e", 0, 0.6708, 0.25], ["O", "8f", 0.0863, 0.1617, 0.5297], ["O", "8f", 0.1217, 0.0033, 0.6696], ["O", "8f", 0.1382, 0.4972, 0.9363], ["O", "8f", 0.1577, 0.2887, 0.3384], ["O", "8f", 0.2226, 0.3341, 0.1383]], "relaxed_in": "r²SCAN+rVV10", "starting_structure": "a measured one from the Crystallography Open Database"}, "ground_state": {"method": "r²SCAN+rVV10", "program": "dft", "energy_above_hull_meV_per_atom": 0, "magnetic_order": "none"}, "notes_on_the_results": {"notes": ["We haven't compared a gradient at Hg1 and Hg2 with measurement, so the known error doesn't cover it.", "Where the asymmetry is near 1, Vzz's sign and axis say little."]}, "run_times": {"this_property": ["r²SCAN+rVV10 single point with electric field gradients (40 atoms, 96 k-points): 3.2 min on 4 vCPUs (Intel Xeon)."]}}